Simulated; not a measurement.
{"formula": "MgTiZn2", "space_group": "P4/mmm", "property": "surface energy and work function", "of": {"face": "(0 0 1)", "terminations": ["MgTi, with 2 Zn at 1.67 Å beneath it as cut", "2 Zn, with MgTi at 1.67 Å beneath it as cut"]}, "method": {"name": "r²SCAN on a slab", "program": "dft", "known_error": "In our r²SCAN tests on four faces of Fe and Ni, work functions were 0.25 to 1.0 eV too low, and Fe's mean surface energy matched measurement; other magnets' are untested."}, "notes": ["The surface stress is rough: in our test on one face of a metal, it went from 0.8 to 1.9 N/m with the mesh and the thickness.", "The moments are sizes, for each element's outermost atoms, however deep those lie. Each is within a sphere whose radius is about 0.4 of its atom's shortest bond, so a change in that bond at the face changes the value by that alone.", "The cut breaks 20.9 Mg–Zn (2.75 Å), 20.9 Ti–Zn (2.75 Å) and 5.2 Ti–Ti (3.34 Å) bonds per nm², for the two new faces together.", "The slab's two sides differ, so its energy and stress are their means, and any pair of numbers is in the order of the terminations.", "The slab is bare and stoichiometric. A learned potential (PET-OMat) chose its cut and starting positions, from which r²SCAN relaxed it, with its middle held. A reconstruction may have been missed, and no other thickness was tried."], "caution": "Some of these results are doubtful; see the notes after them.", "values": {"mean_surface_energy_J_per_m2": 1.51, "work_function_eV": [3.53, 4.09], "mean_tensile_surface_stress_averaged_over_directions_N_per_m": 1.6, "outer_atoms_move_out_from_slab_middle_A": [{"Mg": 0.18, "Ti": -0.11}, {"Zn": -0.01}], "moment_within_spheres_of_topmost_atoms_μB": [{"Ti": 1.27}, {"Ti": 0.36}], "their_moment_within_spheres_in_the_crystal_μB": [{"Ti": 0.35}, {"Ti": 0.35}]}, "structure": {"cell": {"a": 4.375, "c": 3.336}, "sites": [["Mg", "1a", 0, 0, 0], ["Ti", "1c", 0.5, 0.5, 0], ["Zn", "2e", 0, 0.5, 0.5]], "relaxed_in": "r²SCAN", "starting_structure": "a calculated one from the Alexandria database", "slab": {"atoms": 32, "thickness_A": 13.3, "surface_cell": {"a": 4.37, "b": 8.76, "gamma": 90.0}}}, "ground_state": {"method": "r²SCAN", "program": "dft", "energy_above_hull_meV_per_atom": 59, "magnetic_order": "antiferromagnetic", "kind_of_order_is_decided_in_this_method": false}, "notes_on_the_results": {"notes": ["The slab was started in the crystal's magnetic order, and no other was tried, but the spins of some Ti atoms near a face turned over.", "Another cut of this face gives 1.56 J/m².", "The remaining notes are on the crystal's structure and ground state.", "The magnetic order is undecided, since the lowest states are too close to rank with confidence. Only some starts reach its moments, and DFT often gives such a metal moments that the real one lacks, so this one's may not be real."]}, "run_times": {"this_property": ["The learned potential PET-OMat, first guess at the structure, which DFT may not use (8 atoms): 8 s on 4 vCPUs (AMD EPYC).", "The learned potential PET-OMat, screening and relaxations of candidate slabs, 3 runs (at most 96 atoms): from 41 s (1 face) to 2.3 min (13 faces) on 16 vCPUs (AMD EPYC), summing to 3.7 min.", "r²SCAN relaxation in a fixed cell, 4 runs (spin-polarised, cell with vacuum): from 32 s (16 atoms, 99 k-points, 4 steps) to 5.7 min (32 atoms, 45 k-points, 5 steps) on 16 vCPUs, summing to 11 min.", "r²SCAN single point, 7 runs (spin-polarised): from 23 s (8 atoms, 1,768 k-points) to 3.9 min (32 atoms, 91 k-points, cell with vacuum) on 16 vCPUs, summing to 11 min.", "Together these used 6.9 vCPU-hours.", "These runs were for 4 cuts of its faces together."]}}